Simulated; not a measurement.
{"material": "Mg3In", "structure_type": "space group Pm-3m", "space_group": "Pm-3m (221)", "method": "Plane-wave PAW DFT, on a perfect, fully ordered crystal. r²SCAN, PBEsol and RPBE each relaxed it at 0 K within its space group, and searched its primitive cell for a lower electronic or magnetic state. Each keeps its own lattice. The main method is r²SCAN, whose lattice and moments any further method takes, with no such search. Spin–orbit coupling is left out unless it's named. The linearised Boltzmann equation was solved with harmonic phonons and their couplings from density-functional perturbation theory. It leaves out thermal expansion, anharmonicity, defects, and scattering by other electrons or by spins. A mean resistivity is that of the mean conductivity. A mean free path is the Fermi surface's ρλ over the resistivity, unless it's weighted by the current.", "lab_check": "This method missed its lab check. At room temperature the main method differed from the measured phonon-limited resistivities of 10 compounds by a factor of 1.6 on average (7 too low). Studies of one compound can differ by 70%. It differed from 16 less certain values, most of which include defects' resistance, by a factor of 1.9 on average (15 too low).", "conventional_cell_by_method": {"r²SCAN": {"a_A": 4.4628}, "PBEsol": {"a_A": 4.4529}, "RPBE": {"a_A": 4.5558}}, "primitive_cell_in_r²SCAN": {"vectors_A": [[4.4628, 0.0, 0.0], [0.0, 4.4628, 0.0], [0.0, 0.0, 4.4628]], "fractional_sites": [["Mg", 0.0, 0.5, 0.5], ["Mg", 0.5, 0.0, 0.5], ["Mg", 0.5, 0.5, 0.0], ["In", 0.0, 0.0, 0.0]]}, "by_method": {"r²SCAN": {"resistivity_uohm_cm": {"295 K": 6.12, "373 K": 7.84, "673 K": 14.4}, "at_295_K": {"mean_free_path_nm": 15.7, "current_weighted_mean_free_path_nm": 16.5}, "on_the_0_K_Fermi_surface": {"electron_phonon_coupling": 0.372, "transport_coupling": 0.331, "log_mean_phonon_meV": 13.5, "squared_plasma_energy_eV2": 61.2}}, "PBEsol": {"resistivity_uohm_cm": {"295 K": 5.86, "373 K": 7.51, "673 K": 13.7}, "at_295_K": {"mean_free_path_nm": 15.4, "current_weighted_mean_free_path_nm": 16.1}, "on_the_0_K_Fermi_surface": {"electron_phonon_coupling": 0.377, "transport_coupling": 0.329, "log_mean_phonon_meV": 13.2, "squared_plasma_energy_eV2": 63.8}}, "RPBE": {"resistivity_uohm_cm": {"295 K": 6.25, "373 K": 7.99, "673 K": 14.6}, "at_295_K": {"mean_free_path_nm": 14.6, "current_weighted_mean_free_path_nm": 15.2}, "on_the_0_K_Fermi_surface": {"electron_phonon_coupling": 0.403, "transport_coupling": 0.347, "log_mean_phonon_meV": 12.6, "squared_plasma_energy_eV2": 63.3}}, "r²SCAN with spin–orbit coupling": {"resistivity_uohm_cm": {"295 K": 6.35, "373 K": 8.13, "673 K": 14.9}, "at_295_K": {"mean_free_path_nm": 15.4, "current_weighted_mean_free_path_nm": 16.3}, "on_the_0_K_Fermi_surface": {"electron_phonon_coupling": 0.374, "transport_coupling": 0.333, "log_mean_phonon_meV": 13.4, "squared_plasma_energy_eV2": 59.3}}}, "mean_resistivity_at_295_K": {"range_across_methods_as_percent_of_their_mean": 8.0, "over_copper's_in_the_same_functional": {"r²SCAN": 3.69, "PBEsol": 3.61, "RPBE": 3.35, "r²SCAN with spin–orbit coupling": 3.83}}, "convergence_in_r²SCAN_at_295_K": {"meshes": {"electrons": [12, 12, 12], "phonons": [3, 3, 3], "scattering": [12, 12, 12]}, "compared_with": "only a scattering mesh of half the divisions", "largest_change_of_the_resistivity_along_an_axis_percent": 0.1}, "run_times": ["r²SCAN relaxation of the crystal, with a search for lower electronic states, in the DFT code (4 atoms): 31 s on 32 vCPUs (AMD EPYC 9755).", "PBEsol relaxation of the crystal, with a search for lower electronic states, in the DFT code (4 atoms): 38 s on 32 vCPUs (AMD EPYC).", "RPBE relaxation of the crystal, with a search for lower electronic states, in the DFT code (4 atoms): 46 s on 32 vCPUs (Intel Xeon).", "r²SCAN phonons and phonon-limited resistivity, in the DFT code, 2 runs (4 atoms): 26 s each on one H100.", "PBEsol phonons and phonon-limited resistivity, in the DFT code, 2 runs (4 atoms): 24 to 27 s each on one H100.", "RPBE phonons and phonon-limited resistivity, in the DFT code, 2 runs (4 atoms): 26 to 27 s each on one H100.", "r²SCAN with spin–orbit coupling phonons and phonon-limited resistivity, in the DFT code, 2 runs (4 atoms): 50 s each on one H100."]}